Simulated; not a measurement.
{"formula": "Cu3Mn4ThO12", "space_group": "Im-3", "property": "electric field gradients and quadrupole couplings", "method": {"name": "r²SCAN+U (U = 3 eV on Cu and 1.7 eV on Mn)", "program": "dft", "known_error": "In our tests on 74 crystals, none a known magnet or with a U, 83 quadrupole couplings lay typically 10% from the measured ones, but small ones can be far off, and in four salts with nearly degenerate d orbitals Fe's Mössbauer splittings were mostly 1.6 to 3 times too large."}, "notes": ["The gradients are for atoms at rest. Vzz is the tensor's principal value of largest size. A coupling is the size of eQVzz/h, for the isotope's tabulated quadrupole moment Q (Stone, IAEA, INDC(NDS)-0833, 2021).", "Spin–orbit coupling is left out, which can move the gradients at and beside Th. In our tests it moved some heavy elements' by next to nothing, and Bi's in Bi₂Se₃ by over half.", "The gradients are those of the magnetic state, whose order, uneven filling of the orbitals or slight distortion can give a site a gradient or an asymmetry that the structure's symmetry forbids. Where it makes a site's atoms differ, the largest is given. An NQR line leaves out the hyperfine field of that order, which would split it.", "The remaining notes are on the crystal's structure and ground state.", "r²SCAN+U can choose the wrong magnetic order, or give one to a crystal that really has none."], "caution": "Some of these results are doubtful; see the notes after them.", "structure": {"cell": {"a": 7.365}, "sites": [["Cu", "6b", 0, 0.5, 0.5], ["Mn", "8c", 0.25, 0.25, 0.25], ["Th", "2a", 0, 0, 0], ["O", "24g", 0, 0.1775, 0.2979]], "relaxed_in": "r²SCAN+U (U = 3 eV on Cu and 1.7 eV on Mn)", "starting_structure": "a measured one from the Crystallography Open Database"}, "values": {"sites": {"Cu": {"Vzz_1e21_V_per_m2": -9.24, "asymmetry": 0.29, "Vzz_axis": "along ⟨100⟩", "isotope": "63Cu", "quadrupole_coupling_size_MHz": 49.1, "highest_NQR_line_MHz": 24.9}, "Mn": {"Vzz_1e21_V_per_m2": -0.88, "asymmetry": 0.0, "isotope": "55Mn", "quadrupole_coupling_size_MHz": 7.0, "highest_NQR_line_MHz": 2.1}, "Th": {"Vzz_1e21_V_per_m2": 0.0}, "O": {"Vzz_1e21_V_per_m2": -7.21, "asymmetry": 0.93, "isotope": "17O", "quadrupole_coupling_size_MHz": 4.46, "highest_NQR_line_MHz": 1.19}}}, "ground_state": {"method": "r²SCAN+U", "program": "dft", "energy_above_hull_meV_per_atom": 0, "magnetic_order": "ferrimagnetic"}, "notes_on_the_results": {"notes": ["By Löwdin's projections, Cu's d orbitals hold 9.31 electrons, and dxy + dx²−y² − (dxz + dyz)/2 − dz² is −0.59, with z along the axis of Vzz. These counts move charge from anions to cations, so they compare only between sites with like neighbours, and to about 0.03 electron. A positive imbalance makes Vzz more positive, but uneven p orbitals, which aren't counted, often outweigh it.", "At Mn and O, a coarser mesh of k-points may change the gradient by up to a quarter, or by 0.04 × 10²¹ V/m² where it is small.", "Where the asymmetry is near 1, Vzz's sign and axis say little.", "The remaining notes are on the crystal's structure and ground state.", "The Mn ions lie on a symmetry axis and, by a rough count from the net moment, may have their d level partly filled, and no run started from a Jahn–Teller distortion that alternates from ion to ion. So r²SCAN+U could have missed a gap that needs such a distortion, or an order of the orbitals or charges.", "The electrons with a U may settle in several states, and this is the lowest that a search found in this cell.", "The crystal comes out as a metal with its U, which suits insulators: a U favours moments, and an order of charges or orbitals that would open a gap can be missed."]}, "run_times": {"this_property": ["r²SCAN+U single point with electric field gradients, 2 runs (20 atoms, spin-polarised): 29 s (8×8×8 k-mesh) and 40 s (864 k-points) on 16 vCPUs (AMD EPYC).", "r²SCAN+U single point (20 atoms, 8×8×8 k-mesh, spin-polarised): 32 s on 16 vCPUs (AMD EPYC).", "Together these used 27 vCPU-minutes."]}}